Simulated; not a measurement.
{"formula": "Mg6Ir2Cu", "space_group": "P-3m1", "property": "relaxed structure and formation energy", "method": {"name": "r²SCAN", "program": "our DFT code", "known_error": "On alloys and other crystals with few anions or none in our tests, it missed measured formation enthalpies by 0.05 eV per atom and volumes by 1.5% on average. Its competing phases and elements may have used any of our builds. Put on one zero, their energies agreed within 0.13 meV per atom in nine of ten, but about one magnetic run in fifty ended in another state."}, "notes": ["A learned potential took the relaxation's first steps, and DFT finished it. No distortion of lower symmetry was looked for, except any that an order of spins or orbitals brings, so the crystal may be unstable against one.", "The values with spin–orbit coupling rest on a further run, with no atom moved. All the others leave it out. In our tests on six compounds, our DFT code and VASP differed by 0.01 eV per atom on average in the coupling's effect on the formation energy.", "The hull is built from a list of measured and predicted phases of these elements, in the same method. Most of those were relaxed by a learned potential and then loosely by DFT, which in a few left the potential's cell as it was.", "In our tests the cohesive energies of 22 transition metals missed by 0.4 eV per atom on average, and a compound carries its elements' errors in proportion.", "The states at the Fermi level are averaged over about 0.1 eV.", "A label such as Mg1 counts that element's sites, in the structure's order.", "The formation energy is relative to hcp Mg, fcc Ir and fcc Cu.", "Our list of phases has no other structure of this formula, so none was compared."], "values": {"formation_energy_eV_per_atom": -0.257, "energy_above_hull_meV_per_atom": 61, "cohesive_energy_eV_per_atom": 3.41, "band_gap_eV": 0.0, "states_at_fermi_level_per_eV_per_atom": 0.41, "unenhanced_sommerfeld_coefficient_mJ_per_K2_per_mol_of_atoms": 0.95, "density_g_per_cm3": 6.66, "volume_Å3_per_atom": 16.44, "magnetic_order": "none", "formation_energy_with_spin_orbit_eV_per_atom": -0.246, "band_gap_with_spin_orbit_eV": 0.0, "states_at_fermi_level_with_spin_orbit_per_eV_per_atom": 0.4, "dimensions_of_bonding": 3, "is_polar": false, "nearest_neighbours_Å": {"Mg–Cu": 2.5, "Mg–Ir": 2.65}, "neighbours": {"Mg1": "1 Cu at 2.50 Å, 3 Ir at 2.65 Å and 6 Mg (3 at 2.84 and 3 at 3.13 Å)", "Mg2": "3 Cu at 2.72 Å, 4 Ir (1 at 2.78 and 3 at 2.88 Å) and 7 Mg (1 at 2.86, 3 at 3.03 and 3 at 3.13 Å)", "Mg3": "4 Ir (1 at 2.74 and 3 at 3.07 Å) and 7 Mg (3 at 2.83, 3 at 2.84 and 1 at 2.86 Å)", "Ir": "11 Mg at 2.65 to 3.07 Å", "Cu": "8 Mg (2 at 2.50 and 6 at 2.72 Å) [cube]"}, "shortest_distances_of_other_pairs_Å": {"Ir–Cu": 3.29}, "lowest_mixture_of_other_formulas": [{"formula": "Mg3Ir", "space_group": "P6_3cm", "share_of_atoms": 0.8, "formation_energy_eV_per_atom": -0.35, "structure_is_from": "the Materials Project"}, {"formula": "Mg2IrCu3", "space_group": "R-3m", "share_of_atoms": 0.133, "formation_energy_eV_per_atom": -0.215, "structure_is_from": "Alexandria"}, {"formula": "MgCu2", "space_group": "Fd-3m", "share_of_atoms": 0.067, "formation_energy_eV_per_atom": -0.126, "structure_is_from": "the Materials Project"}], "energy_above_that_mixture_meV_per_atom": 61}, "structure": {"cell": {"a": 4.517, "c": 8.375}, "sites": [["Mg", "2c", 0, 0, 0.2989], ["Mg", "2d", "1/3", "2/3", 0.0924], ["Mg", "2d", "1/3", "2/3", 0.4337], ["Ir", "2d", "1/3", "2/3", 0.7604], ["Cu", "1a", 0, 0, 0]], "relaxed_in": "r²SCAN", "before_relaxation": {"source": "a calculated one from the Alexandria database", "space_group": "P-3m1", "cell": {"a": 4.55, "c": 8.474}, "sites": [["Mg", "2c", 0, 0, 0.2982], ["Mg", "2d", "1/3", "2/3", 0.0919], ["Mg", "2d", "1/3", "2/3", 0.433], ["Ir", "2d", "1/3", "2/3", 0.7584], ["Cu", "1a", 0, 0, 0]]}}, "notes_on_the_results": {"notes": ["No lower state came from starting with parallel or opposed spins."]}, "run_times": {"relaxation_and_ground_state": ["The learned potential PET-MAD, first guess at the structure, which DFT may not use (9 atoms): 11 s on 4 vCPUs (AMD EPYC).", "Our DFT code, r²SCAN single point, 8 runs (9 atoms): from 4 s (288 k-points, light settings) to 14 s (726 k-points) on 4 vCPUs (AMD EPYC), summing to 66 s.", "Our DFT code, r²SCAN single point, 4 runs (18 atoms, 144 k-points, spin-polarised, light settings): 9 to 19 s each on 16 vCPUs (AMD EPYC), summing to 56 s.", "Our DFT code, r²SCAN relaxation, 2 runs (9 atoms, 4 steps): 7 s (320 k-points) and 10 s (726 k-points) on 16 vCPUs (AMD EPYC).", "Our DFT code, r²SCAN single point with band energies (9 atoms, 375 k-points, bands at 208 k-points): 8 s on 16 vCPUs (AMD EPYC).", "Our DFT code, r²SCAN single point with density of states (9 atoms, 196 k-points, 1,568-point k-mesh for the density of states): 8 s on 16 vCPUs (AMD EPYC).", "Our DFT code, r²SCAN+SOC single point with density of states (9 atoms, 196 k-points, 1,568-point k-mesh for the density of states): 20 s on 16 vCPUs (AMD EPYC).", "Together these used 34 vCPU-minutes."]}}